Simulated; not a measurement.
{"step": "Ni(Cp)* → Ni* + (Cp)*", "covered_by": "O*, 12 in the cell, or 10.4 a nm²", "abbreviations": {"Cp": "cyclopentadienyl, C5H5"}, "face": "NiSi(111)", "about": "Part of a network of reactions for the thermal atomic layer deposition of NiSi on itself. The slab was cut from the crystal at rev-vdW-DF2's lattice (a = 5.156, b = 3.364, c = 5.600 Å), and is 8.2 Å thick, with its lowest 57% of atoms held and Ni and Si outermost. In rev-vdW-DF2 it had the lowest surface energy, by only 1 to 3%, of 39 endings of 9 low-index faces that aren't polar, each in its smallest cell, at chemical potentials midway between those of the film's equilibria with its two neighbouring solids. In rev-vdW-DF2's tests of this slab with Cl, CO and an adatom, a finer k-mesh than the energies' moved an energy of adsorption by up to 0.01 eV (0.8%), a wider cell (where the site was the same) by 0.009 eV (0.7%), and more held layers by 0.03 eV (2.3%), where the percentages are of those energies' mean size.", "method": "Plane-wave PAW DFT in our DFT code. rev-vdW-DF2 made the structures and vibrations, from starts that learned potentials proposed, and r²SCAN+rVV10, optB88-vdW and RPBE are single points on those structures. optB88-vdW is close kin to rev-vdW-DF2, so their agreement shows little. RPBE has no dispersion, so it binds large fragments too weakly, to the slab and to each other. A star marks what is adsorbed. Energies are electronic, with no zero-point energy unless they say so. PET-MAD ran with D3 dispersion. The slab is Ni42Si48, with its lowest 51 atoms held, in a cell of 1.16 nm² by 25 Å, with a dipole correction. Its k-mesh is 2×2 shifted for structures and 3×3 shifted for energies, which are extrapolated from a Gaussian smearing of 0.2 eV. Each energy had a search for lower electronic states. rev-vdW-DF2's also tested for a magnet, and the other methods have spin only where it found one. In a bond or a structure the slab's atoms are marked (s) and the layer's (l), and z is from the slab's highest atom under the layer alone. Atoms count as bonded within 1.22 times the sum of their covalent radii plus 0.1 Å, and hollows of different stacking aren't told apart. Wavenumbers are with the slab held still, so by the reduced mass the stretch of a bond to one of its atoms is too low, by up to about half where that atom is much the lighter. The layer is held still too, so the stretch of a heavy atom's bond to one of its light atoms can be several times too low. The layer's copies are spectators, and whatever the equation names is added to them. Every structure has that same count, which stay whole on the slab but are arranged anew, and its energy is taken against the layer alone, as its own search arranged it, which needn't be the lowest way. What is added can squeeze the spectators into the rest of a small cell, which can cost more than on a wide face at this coverage. Only a metal atom that is added, bare or in a complex, may bond to spectators, and not if one of its ligands is their like. Any other bond to one counts as another species, and so as another step. Whether such a layer would form, or last at a process's temperature, isn't tested here. Each reactant and product is at its lowest found, in a cell of its own with the whole layer.", "the_layer_alone_in_rev-vdW-DF2": {"copies_by_their_bonds": {"O to 2 Si": 9, "O to 2 Ni and 1 Si": 1, "O to 1 Ni and 2 Si": 1, "O to 1 Ni and 1 Si": 1}, "it_rebuilds_the_face": "It moves atoms of the slab by up to about 1.8 Å."}, "search": "The learned potential PET-MAD began 32 scans, tried tops in 96 further arrangements of the spectators, and refined the lowest. DFT tried 2 of its lowest paths, and a lower one may exist. Moves between sites, of the spectators too, are taken to be faster than the step.", "known_errors": ["Against 15 barriers of small molecules on Ru, Rh, Ir and NiAl, derived from measurements (three are those of functionals that match molecular beams, one of them RPBE), the mean absolute error was 0.41 eV (46% of the mean size) in rev-vdW-DF2, 0.50 (55%) in r²SCAN+rVV10, 0.35 (39%) in optB88-vdW and 0.16 (18%) in RPBE. On average rev-vdW-DF2 put the 7 from the gas 0.56 eV (77%) too low, the 5 splittings on the surface 0.29 eV (31%) too low and the 3 recombinations 0.28 eV (22%) too high. In rev-vdW-DF2, 29 differences between them of over 0.2 eV (0.87 on average) were 58% off, and 86% had the right sign. So rev-vdW-DF2 missed our pass mark (0.2 eV and 25%, with differences under 50% off and 85% right in sign). RPBE met it. Trends between faces are barely tested. No measured case had a halogen, a precursor or a large ligand, or was on Mo or a silicide.", "In all 26 whole reactions that were checked against tabulated enthalpies (of metal halides, carbonyls and RuO₄), all four methods put the way from the gaseous precursor to the film too far uphill, by a mean 1.6 to 1.9 eV a molecule (47% to 57% of the mean size). Their spread doesn't show this error, and how it's shared among the steps is unknown.", "That check is of clean faces. Among spectators only two values were checked, water's binding among O on Ru and CO's barrier to burning among O on Rh (with 0.44 of a layer, against the measured 0.5), and the mean absolute error was 0.18 eV (20% of the mean size) in rev-vdW-DF2, 0.33 (37%) in r²SCAN+rVV10, 0.18 (21%) in optB88-vdW and 0.27 (30%) in RPBE. These are too few for a pass.", "A lower arrangement may exist. A fragment that is no step's reactant has seldom had such a start.", "Of 161 random states and tops on covered faces, a search twice as long from another seed found one lower by over 0.1 eV for 29 (18%), by 1.12 eV at most, and only a higher one for 25. It found one for 1 of the 2 that had none.", "In 14 random cases with no spin in the narrower cells, VASP's r²SCAN+rVV10 gave the saddles' heights over their two ends within 0.008 eV of this program's on average (1.0% of their mean size), and 0.04 eV at worst."], "outcome": "The top is a saddle that was converged on DFT's forces, with a negative curvature along its mode. DFT relaxations from its two sides gave the structures before and after it. Those could stop at 0.05 eV/Å, so either may be a shelf and no true minimum.", "top_above_the_reactants_eV": {"covered": {"rev-vdW-DF2": 0.22, "r²SCAN+rVV10": 0.56, "optB88-vdW": 0.0, "RPBE": 0.28, "range": "0.56 eV, 211% of their mean size (0.56 eV without RPBE)"}, "clean": {"rev-vdW-DF2": 1.06, "r²SCAN+rVV10": 1.1, "optB88-vdW": 1.04, "RPBE": 1.24}}, "top_above_the_products_eV": {"clean": {"rev-vdW-DF2": 1.36, "r²SCAN+rVV10": 1.47, "optB88-vdW": 1.26, "RPBE": 1.26}}, "reaction_energy_eV": {"clean": {"rev-vdW-DF2": -0.29, "r²SCAN+rVV10": -0.38, "optB88-vdW": -0.23, "RPBE": -0.02}}, "rise_of_the_top_from_the_clean_face_eV": {"rev-vdW-DF2": -0.02, "r²SCAN+rVV10": 0.28, "optB88-vdW": -0.19, "RPBE": 0.26, "range": "0.47 eV, 251% of their mean size (0.47 eV without RPBE)", "signs": "differ"}, "rates": {"about": "By transition-state theory, at kT/h over the highest in free energy of the top and the two sides, with no tunnelling, diffusion or count of equivalent paths. Where two fragments meet, a constant is per site, and is to be multiplied by both coverages. The adsorbate's atoms vibrate harmonically on a rigid slab, with imaginary modes and those under 50 cm⁻¹ raised to that, which understates the entropy of what is loosely bound. They leave out the layer's own vibrations and the entropy of its arrangements.", "°C": [200, 300, 400], "forward": {"rev-vdW-DF2_zero_point_change_to_the_top_eV": -0.01, "rev-vdW-DF2_prefactor_over_the_top_at_300_°C_per_s": "2.4e+12", "log10_rate_constant_per_s": {"rev-vdW-DF2": [10.1, 10.5, 10.8], "r²SCAN+rVV10": [6.5, 7.6, 8.3], "optB88-vdW": [12.4, 12.4, 12.4], "RPBE": [9.5, 10.0, 10.4], "range": [5.9, 4.8, 4.1], "range_without_RPBE": [5.9, 4.8, 4.1]}}}, "in_rev-vdW-DF2": {"apart": {"Ni(Cp)*": "Ni to 2 Ni and 3 Si", "Ni*": "Ni to 4 Ni and 4 Si", "(Cp)*": "C to 1 Si (×3)"}, "along_the_path": {"before": {"eV_against_the_top_on_the_structures_mesh": -0.19, "parting_Ni1–C8_Å": 2.18, "bonded": "Ni to 2 Ni and 4 Si; C to 1 Ni (×2); C to 1 Si (×2)"}, "top": {"eV_against_the_top_on_the_structures_mesh": 0.0, "parting_Ni1–C8_Å": 3.0, "bonded": "Ni to 2 Ni and 4 Si; C to 1 Ni; C to 1 Si"}, "after": {"eV_against_the_top_on_the_structures_mesh": -0.03, "parting_Ni1–C8_Å": 3.5, "bonded": "Ni to 2 Ni and 4 Si; C to 1 Ni; C to 1 Si"}}, "at_the_top": {"bonds_to_the_slab_Å": {"Ni1–Si(s)": [2.29, 2.31, 2.45, 2.55], "Ni1–Ni(s)": [2.32, 2.59], "C2–Ni(s)": [2.28], "C4–Si(s)": [1.94]}, "own_bonds_Å": {"C2–C4": 1.49, "C4–C6": 1.48, "C6–C8": 1.37, "C2–C10": 1.4, "C8–C10": 1.45}, "bader_charge_e": -0.7, "bader_charges_e": {"Ni1": -0.23, "C2": -0.13, "C4": -0.58, "C6": -0.07, "C8": -0.04, "C10": -0.09}, "work_function_eV": {"the_layer_alone": 5.63, "with_it": 5.01}, "moment_of_the_cell_μB": 0.59, "wavenumbers_cm-1": "60 87 125 136 144 158 244 258 323 552 641 764 779 794 812 864 895 913 953 974 1036 1079 1100 1220 1276 1366 1400 1486 3019 3106 3119 3157 3158", "to_the_nearest_spectators_Å": ["H3–O(l) 2.21", "H9–O(l) 2.30", "H11–O(l) 2.38"], "structure_Å": "Ni1 0.00 0.00 -0.47; C2 -2.61 0.23 1.96; H3 -3.67 0.46 2.03; C4 -1.54 1.22 2.24; H5 -1.77 2.09 2.87; C6 -0.35 0.40 2.53; H7 0.63 0.81 2.81; C8 -0.64 -0.93 2.31; H9 0.05 -1.76 2.40; C10 -2.05 -1.05 1.97; H11 -2.59 -1.99 1.98; Ni(s) 1.35 -0.15 -2.35; Si(s) -0.91 1.85 0.51; Si(s) -1.38 -2.05 -1.11; Si(s) 1.79 1.58 -1.01; Ni(s) -2.55 -0.38 -0.24; Si(s) 1.60 -1.67 -0.45; O(l) -4.86 1.90 0.84; O(l) 1.14 -2.83 0.70; O(l) -4.44 -3.04 0.91"}}, "doubts": ["Some of these results are doubtful; see the notes after them."], "notes_on_the_results": {"doubts": ["Ni(Cp)*, with the layer, moves an atom of the slab by about 1.91 Å, so it doesn't simply lie on the face as that was cut.", "In rev-vdW-DF2 1 of 4 starts of Ni(Cp)* didn't stay as they were. The lowest of those moved an atom of the surface by 2.5 Å, 0.06 eV below the given state, which may be short-lived.", "Ni*, with the layer, moves an atom of the slab by about 2.2 Å, so it doesn't simply lie on the face as that was cut.", "Ni* has an atom of Ni sunk below the slab's outer ones. Sites under a face weren't sought, so another face's or fragment's may have been missed.", "(Cp)*, with the layer, moves an atom of the slab by about 2.36 Å, so it doesn't simply lie on the face as that was cut.", "On a rigid slab the saddle has no imaginary mode, so its lowest one is left out of the rates.", "The top, with the layer, moves an atom of the slab by about 2.08 Å, so it doesn't simply lie on the face as that was cut."]}, "run_times": ["a search for a fragment's layers with the learned potential PET-MAD (111 atoms): 2,216 s on 16 vCPUs (AMD EPYC).", "anneals by molecular dynamics, and relaxations with a learned potential, and not DFT (102 atoms): 138 s on one shared H100.", "relaxations with a learned potential, and not DFT (102 atoms): 3 s on one shared H100.", "rev-vdW-DF2 relaxation of a slab in our DFT code, 5 runs (102 atoms): 75 to 210 s each on 16 vCPUs (AMD EPYC).", "rev-vdW-DF2 single point on a slab in our DFT code, with a search for lower electronic states, 5 runs (102 atoms): 25 to 408 s each on 16 vCPUs (AMD EPYC).", "a search for a fragment's poses with the learned potential PET-MAD (101 atoms): 311 s on 16 vCPUs (AMD EPYC).", "a search for a step's saddles with the learned potential PET-MAD, 2 runs (101 to 113 atoms): 2,224 to 2,440 s each on 16 vCPUs (Intel Xeon).", "a search for a fragment's poses among spectators with the learned potential PET-MAD (113 atoms): 1,016 s on 16 vCPUs (Intel Xeon).", "rev-vdW-DF2 search for a saddle and its ends in our DFT code, with the learned potential PET-MAD choosing the steps (113 atoms): 1,646 s on 16 vCPUs (Intel Xeon).", "r²SCAN+rVV10 single point on a slab in our DFT code, with a search for lower electronic states, 2 runs (102 atoms): 204 to 246 s each on 16 vCPUs (AMD EPYC, Intel Xeon).", "optB88-vdW single point on a slab in our DFT code, with a search for lower electronic states, 2 runs (102 atoms): 75 to 85 s each on 16 vCPUs (AMD EPYC, Intel Xeon).", "RPBE single point on a slab in our DFT code, with a search for lower electronic states, 2 runs (102 atoms): 52 to 56 s each on 16 vCPUs (AMD EPYC).", "rev-vdW-DF2 single point on a slab in our DFT code, with a search for lower electronic states (113 atoms): 218 s on 32 vCPUs (AMD EPYC).", "r²SCAN+rVV10 single point on a slab in our DFT code, with a search for lower electronic states (113 atoms): 865 s on 32 vCPUs (Intel Xeon).", "optB88-vdW single point on a slab in our DFT code, with a search for lower electronic states (113 atoms): 181 s on 32 vCPUs (AMD EPYC).", "RPBE single point on a slab in our DFT code, with a search for lower electronic states (113 atoms): 442 s on 32 vCPUs (Intel Xeon).", "rev-vdW-DF2 force constants of an adsorbate by finite differences in our DFT code, 2 runs (113 atoms): 1,477 to 1,814 s each on 16 vCPUs (Intel Xeon)."]}